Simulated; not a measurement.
{"formula": "Sr2CoMoO6", "space_group": "C2/m", "property": "core-level binding energy in X-ray photoemission", "of": {"line": "O 1s"}, "method": {"name": "r²SCAN+U (U = 2.3 eV on Co and 2.7 eV on Mo) without the valence electrons' spin–orbit coupling, with a core electron taken out of one atom in a supercell of 60 atoms, and the valence electrons relaxed (ΔSCF)", "program": "dft", "known_error": "We have set no line with a U against a measurement. Without one, r²SCAN's own energies in crystals with a gap were usually too high, by up to 1.3 eV for a 1s line and 3.8 for others."}, "notes": ["The spins were started in the crystal's antiferromagnetic order.", "Counted from the valence band's top, an energy tells as much of that top as of the atom's charge, and a spectrum that is counted from the Fermi level would lie higher.", "The sites of O are numbered as the structure lists them, and a value without a site is the mean over its atoms.", "The energies are the calculation's own, with no measured line to set their scale. In the supercell, the DFT code's search for a lower state of the electrons was off. Satellites, vibrations and surfaces are left out.", "The remaining notes are on the crystal's structure and ground state.", "In our tests on oxides, the gap in r²SCAN with a U missed measured ones by 0.5 eV on average, and was about as often too wide as too narrow.", "r²SCAN+U can choose the wrong magnetic order, or give one to a crystal that really has none.", "With a U, an order of the d orbitals can distort a crystal far more than it really does."], "structure": {"cell": {"a": 9.689, "b": 5.58, "c": 5.632, "beta": 125.52}, "sites": [["Sr", "4i", 0.2512, 0, 0.7553], ["Co", "2a", 0, 0, 0], ["Mo", "2d", 0, 0.5, 0.5], ["O", "4i", 0.2602, 0, 0.3149], ["O", "8j", 0.0289, 0.2593, 0.7677]], "relaxed_in": "r²SCAN+U (U = 2.3 eV on Co and 2.7 eV on Mo)", "starting_structure": "a calculated one from the Materials Project"}, "values": {"binding_energy_from_the_valence_band_top_eV": 528.39, "binding_energy_from_the_valence_band_top_by_site_eV": {"O1": 528.35, "O2": 528.41}, "counted_from": "the valence band's top"}, "ground_state": {"method": "r²SCAN+U", "program": "dft", "energy_above_hull_meV_per_atom": 0, "magnetic_order": "antiferromagnetic"}, "notes_on_the_results": {"notes": ["The same calculation in plain r²SCAN gives a mean of 529.12 eV.", "The hole leaves the supercell charged. The DFT code adds 0.39 eV for its periodic images, with the electrons' permittivity of 5.9 that it gives in PBEsol+U.", "The remaining notes are on the crystal's structure and ground state.", "The crystal's relaxation began in space group Fm-3m with 10 atoms in the primitive cell, and didn't keep that symmetry."]}, "run_times": {"this_property": ["r²SCAN+U single point (20 atoms, 36 k-points, spin-polarised): 18 s on 4 vCPUs (AMD EPYC).", "PBEsol+U DFPT permittivity and Born charges with their ground state (20 atoms, 72 k-points, further k-points of its own for the field's response, spin-polarised): 3.2 min on 16 vCPUs (AMD EPYC).", "pydefect, image-charge correction: 2 s on 4 vCPUs (Intel Xeon).", "r²SCAN+U ΔSCF core-level binding energy from a ground state and a core-hole run, 2 runs (60 atoms, 12 k-points, spin-polarised): 4.2 to 5.1 min each on 16 vCPUs (AMD EPYC).", "r²SCAN single point (20 atoms, 36 k-points, spin-polarised): 33 s on 4 vCPUs (AMD EPYC).", "r²SCAN ΔSCF core-level binding energy from a ground state and a core-hole run, 2 runs (60 atoms, 12 k-points, spin-polarised): 3.9 to 6.8 min each on 16 vCPUs (AMD EPYC).", "Together these used 6.2 vCPU-hours."]}}